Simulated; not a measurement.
{"material": "A free film of tetragonal (P4₂/nmc) Hf0.5Zr0.5O2 with (101) faces, 6 layers of cations thick, at its crystal's own lattice, bare, doped with 1 × (2 Ga for Hf and 1 O vacancy) in the cell", "series": ["A free film of tetragonal (P4₂/nmc) Hf0.5Zr0.5O2 with (101) faces, 6 layers of cations thick, at its crystal's own lattice, bare, doped with 1 × (a dopant's neutral group) in the cell. What changes is the dopant.", "A free film of a compound in the phase tetragonal (P4₂/nmc) with (101) faces, 6 layers of cations thick, at its crystal's own lattice, bare, doped with 1 × (2 Ga for the host's cation and 1 O vacancy) in the cell. What changes is the compound.", "A free film of Hf0.5Zr0.5O2, 6 layers of cations thick, with 4 in each, at its crystal's own lattice, doped with 1 × (2 Ga for Hf and 1 O vacancy) in the cell. What changes is the phase and its face."], "method": "Plane-wave PAW DFT in VASP 6.6.1, with static nuclei and a 600 eV cutoff, on a neutral periodic film of Zr12Hf10Ga2O47 with 14 Å of vacuum and a dipole correction. It was cut from the crystal's r²SCAN+rVV10 structure (indexed on a cell of 3.580, 3.580 and 5.181 Å at 90.0°, 90.0° and 90.0°), with a face of 7.159 × 7.243 Å at 60.4°. Hf and Zr fill alternate planes, which cross the film. Energies are on a 1×2 k-mesh that is shifted off Γ. Levels are on a 2×2 one with Γ, which can miss a band's edge, and so are HSE06's energies, as differences from r²SCAN+rVV10's. One-shot HSE06 is HSE06's energy and levels on r²SCAN+rVV10's orbitals, without self-consistency. There is no vibrational energy, substrate or electrode. The cell has 24 cation sites, 4 in each layer, so the dopants aren't dilute. At each depth the learned potential PET-MAD, with an electrostatic term of ours, searched their sites and surroundings, from the undoped film's r²SCAN+rVV10 structure. The dopants stay in the named layers of cations, or for an anion beside them, and anything that only balances their charge may lie about a layer further. The middle is only 2 layers under a face's, so it isn't the bulk. It is both central layers, which dopants may share, so the sign of the vacuum's step there can depend on which the search took. A dopant may also take a Zr's place, and that Zr then takes a nearby Hf's in its layer. r²SCAN+rVV10 relaxed the lowest few, with every atom free and steps from PET-MAD, and the other functionals' values are single points on the lowest that keeps the phase, or failing that the lowest. For the solution energy the undoped film takes up 2 cations of β-Ga2O3 and gives off 2 cations of monoclinic HfO2. By our own mark, a doped film keeps its phase if the bonds of the half of its cations that lie furthest from the dopants are, as vectors, within 0.16 Å of the undoped film's on average.", "known_errors": ["r²SCAN+rVV10's segregation energies, against 4 estimated from annealed surfaces (Y in ZrO2 and Al2O3, Ca in MgO and Mg in Al2O3): 143% off on average (our mark is 50%), and 3 are too large in size; 4 of 4 have the right sign. This missed our marks. Their trends across dopants, and the solution energies, are unchecked.", "The crystals' ionisation energies in HSE06, one-shot or self-consistent, against 9 from photoemission on oxides and GaN: 7% off on average (our mark is 10%), and 3 are too large in size; the changes between them are 71% off (mark 50%), and 24 of 27 go the right way. This missed our marks.", "A search with twice the effort, from another seed, found a lower form, by over 0.05 eV a cell, in 3 of 35 of the dopants' depths that keep their phase. The largest gain was 1.05 eV a cell, or 70% of their mean solution energy.", "In PBEsol, Quantum ESPRESSO's energies for each area differ from VASP's by 1.1% on average, in 82 of our bare films.", "On average over the 306 of our bare Hf0.5Zr0.5O2 films that had both, one-shot HSE06 differs from self-consistent HSE06 by 0.2% in the energy for each area, +0.05 eV (+0.6%) in the ionisation energy and +0.13 eV (+2.4%) in the gap.", "A dopant's own empty level may be further off. One-shot gaps are wider than self-consistent ones by 10% in TiO2, 32% in CeO2, and within 5% of them in our other compounds that had both.", "A doped film often has several nearly tied forms, and which is lowest can change the vacuum's step by 1 eV, or as much as its whole size."], "doubts": ["Some of these results are doubtful; see the notes after them."], "thickness_at_the_crystal's_density_nm": 1.77, "segregation_energy_eV_per_Ga": {"about": "The film's energy with the dopants there, over that with them in its middle.", "in the top layer": {"r²SCAN+rVV10": -0.662, "r²SCAN": -0.679, "PBEsol": -0.553, "LDA": -0.474, "one-shot HSE06": -0.701, "methods_agree_on_the_sign": "yes"}, "in the second layer": {"r²SCAN+rVV10": -0.364, "r²SCAN": -0.371, "PBEsol": -0.291, "LDA": -0.232, "one-shot HSE06": -0.381, "methods_agree_on_the_sign": "yes"}}, "about_the_edges": "Against the vacuum beside each face. The film's own edges are its last filled and first empty levels, wherever in the film they lie.", "the_undoped_film's_own_edges_eV": {"r²SCAN+rVV10": {"top": {"ionisation_energy": 7.13, "electron_affinity": 2.75}, "bottom": {"ionisation_energy": 7.14, "electron_affinity": 2.77}, "gap": 4.37}, "one-shot HSE06": {"top": {"ionisation_energy": 7.87, "electron_affinity": 2.24}, "bottom": {"ionisation_energy": 7.89, "electron_affinity": 2.26}, "gap": 5.63}}, "about_the_sites": "Coordinations are Hoppe's effective ones, with their weighted bond lengths, and charges are Bader's. A vacancy's place is the undoped film's O site that is left over when the others are paired with the doped film's anions. Those often move so that two or more sites share the vacancy, and another of them, a few Å away, could then as well have been given.", "with_the_dopants": {"in the top layer": {"search": "PET-MAD relaxed 847 starts, of which 190 left the phase, and r²SCAN+rVV10 relaxed 4. Of PET-MAD's starts, 8 came from the forms that like dopants or hosts take. The others ended -0.31 (out of the phase), +0.00 and +0.07 eV from this one.", "r²SCAN+rVV10_change_in_the_bonds_far_from_them_A": 0.02, "that_change_in_each_layer_from_the_top_A": [0.74, 0.29, 0.11, 0.04, 0.02, 0.01], "solution_energy_eV_per_Ga": {"r²SCAN+rVV10": 0.247, "r²SCAN": 0.173, "PBEsol": 0.192, "LDA": 0.324, "one-shot HSE06": 0.123, "methods_agree_on_the_sign": "yes"}, "change_from_the_undoped_film_in_the_top's_vacuum_over_the_bottom's_eV": {"r²SCAN+rVV10": 0.02, "r²SCAN": 0.03, "PBEsol": 0.02, "LDA": 0.01}, "the_film's_own_edges_eV": {"r²SCAN+rVV10": {"top": {"ionisation_energy": 7.15, "electron_affinity": 3.29}, "bottom": {"ionisation_energy": 7.14, "electron_affinity": 3.28}, "gap": 3.86}, "one-shot HSE06": {"top": {"ionisation_energy": 7.89, "electron_affinity": 2.88}, "bottom": {"ionisation_energy": 7.89, "electron_affinity": 2.88}, "gap": 5.01}}, "r²SCAN+rVV10_sites": [{"what": "Ga", "depth_under_the_top_layer_A": 0.29, "coordination": 4.8, "bond_A": 1.918, "bader_charge_e": 1.95}, {"what": "Ga", "depth_under_the_top_layer_A": 0.08, "distances_to_those_before_A": [2.94], "coordination": 4.0, "bond_A": 1.894, "bader_charge_e": 1.86}, {"what": "O vacancy", "depth_under_the_top_layer_A": 0.68, "distances_to_those_before_A": [1.9, 3.94]}]}, "in the second layer": {"search": "PET-MAD relaxed 840 starts, of which 169 left the phase, and r²SCAN+rVV10 relaxed 4. Of PET-MAD's starts, 10 came from the forms that like dopants or hosts take. The others ended -0.04 (out of the phase), +0.00 and +0.02 eV from this one.", "r²SCAN+rVV10_change_in_the_bonds_far_from_them_A": 0.02, "that_change_in_each_layer_from_the_top_A": [0.59, 0.54, 0.13, 0.03, 0.01, 0.01], "solution_energy_eV_per_Ga": {"r²SCAN+rVV10": 0.545, "r²SCAN": 0.481, "PBEsol": 0.454, "LDA": 0.565, "one-shot HSE06": 0.443, "methods_agree_on_the_sign": "yes"}, "change_from_the_undoped_film_in_the_top's_vacuum_over_the_bottom's_eV": {"r²SCAN+rVV10": -0.8, "r²SCAN": -0.79, "PBEsol": -0.74, "LDA": -0.75}, "the_film's_own_edges_eV": {"r²SCAN+rVV10": {"top": {"ionisation_energy": 6.33, "electron_affinity": 2.68}, "bottom": {"ionisation_energy": 7.14, "electron_affinity": 3.5}, "gap": 3.64}, "one-shot HSE06": {"top": {"ionisation_energy": 7.07, "electron_affinity": 2.23}, "bottom": {"ionisation_energy": 7.89, "electron_affinity": 3.04}, "gap": 4.85}}, "r²SCAN+rVV10_sites": [{"what": "Ga", "depth_under_the_top_layer_A": 2.87, "coordination": 5.4, "bond_A": 1.997, "bader_charge_e": 1.96}, {"what": "Ga", "depth_under_the_top_layer_A": 2.97, "distances_to_those_before_A": [3.19], "coordination": 4.7, "bond_A": 1.917, "bader_charge_e": 1.98}, {"what": "O vacancy", "depth_under_the_top_layer_A": 1.93, "distances_to_those_before_A": [2.45, 2.43]}]}, "in the middle": {"search": "PET-MAD relaxed 852 starts, of which 760 left the phase, and r²SCAN+rVV10 relaxed 4. Of PET-MAD's starts, 11 came from the forms that like dopants or hosts take. The others ended -0.85 (out of the phase), -0.05 (out of the phase) and +0.18 (out of the phase) eV from this one.", "r²SCAN+rVV10_change_in_the_bonds_far_from_them_A": 0.15, "that_change_in_each_layer_from_the_top_A": [0.15, 0.16, 0.46, 0.37, 0.16, 0.14], "solution_energy_eV_per_Ga": {"r²SCAN+rVV10": 0.909, "r²SCAN": 0.852, "PBEsol": 0.745, "LDA": 0.797, "one-shot HSE06": 0.824, "methods_agree_on_the_sign": "yes"}, "change_from_the_undoped_film_in_the_top's_vacuum_over_the_bottom's_eV": {"r²SCAN+rVV10": -0.08, "r²SCAN": -0.08, "PBEsol": -0.06, "LDA": -0.06}, "the_film's_own_edges_eV": {"r²SCAN+rVV10": {"top": {"ionisation_energy": 7.03, "electron_affinity": 3.22}, "bottom": {"ionisation_energy": 7.12, "electron_affinity": 3.32}, "gap": 3.8}, "one-shot HSE06": {"top": {"ionisation_energy": 7.78, "electron_affinity": 2.79}, "bottom": {"ionisation_energy": 7.88, "electron_affinity": 2.88}, "gap": 4.99}}, "r²SCAN+rVV10_sites": [{"what": "Ga", "depth_under_the_top_layer_A": 9.18, "coordination": 3.8, "bond_A": 1.859, "bader_charge_e": 1.88}, {"what": "Ga", "depth_under_the_top_layer_A": 5.81, "distances_to_those_before_A": [5.35], "coordination": 4.0, "bond_A": 1.887, "bader_charge_e": 1.95}, {"what": "O vacancy", "depth_under_the_top_layer_A": 6.64, "distances_to_those_before_A": [2.55, 4.13]}]}}, "r²SCAN+rVV10_structure_with_the_dopants_in_the_top_layer": {"cell_A": [[7.159, 0.0, 0.0], [3.58, 6.297, 0.0], [0.0, 0.0, 30.9]], "fractional_positions": {"O": "0.9974 0.3355 0.7733; 0.1251 0.7686 0.7499; 0.6115 0.7727 0.7437; 0.6899 0.1128 0.7397; 0.2717 0.3726 0.7099; 0.2488 0.0085 0.7081; 0.8371 0.4051 0.6988; 0.9545 0.6707 0.6706; 0.4269 0.6278 0.6693; 0.4924 0.0516 0.6572; 0.9566 0.0670 0.6530; 0.1069 0.3006 0.6202; 0.5834 0.3000 0.6155; 0.6478 0.7147 0.6082; 0.1539 0.7149 0.6060; 0.2857 0.9571 0.5701; 0.7830 0.9447 0.5659; 0.8127 0.3737 0.5609; 0.3014 0.3907 0.5523; 0.4479 0.6143 0.5210; 0.9364 0.6100 0.5200; 0.9921 0.0373 0.5106; 0.4829 0.0382 0.5102; 0.6200 0.2698 0.4726; 0.1188 0.2687 0.4717; 0.1502 0.6986 0.4643; 0.6458 0.7069 0.4619; 0.7864 0.9323 0.4252; 0.2827 0.9307 0.4249; 0.8194 0.3646 0.4152; 0.3220 0.3641 0.4149; 0.9568 0.5898 0.3766; 0.4577 0.5898 0.3764; 0.4859 0.0292 0.3688; 0.9842 0.0329 0.3679; 0.1236 0.2557 0.3285; 0.6220 0.2553 0.3285; 0.1548 0.6946 0.3205; 0.6546 0.6946 0.3203; 0.7949 0.9156 0.2831; 0.2934 0.9161 0.2829; 0.8220 0.3569 0.2753; 0.3212 0.3586 0.2749; 0.9600 0.5816 0.2331; 0.4605 0.5820 0.2331; 0.4899 0.0270 0.2269; 0.9888 0.0270 0.2267", "Zr": "0.9478 0.1377 0.7362; 0.9589 0.5794 0.7360; 0.2818 0.9308 0.6359; 0.7941 0.9220 0.6311; 0.6198 0.2519 0.5391; 0.1254 0.2466 0.5385; 0.9646 0.5678 0.4438; 0.4663 0.5674 0.4436; 0.8052 0.8914 0.3495; 0.3045 0.8914 0.3494; 0.1424 0.2147 0.2563; 0.6428 0.2133 0.2562", "Ga": "0.3892 0.7168 0.7276; 0.4709 0.0756 0.7207", "Hf": "0.2770 0.4361 0.6456; 0.7805 0.4143 0.6349; 0.6235 0.7492 0.5405; 0.1277 0.7362 0.5390; 0.9657 0.0702 0.4443; 0.4659 0.0670 0.4435; 0.3025 0.3961 0.3478; 0.8027 0.3951 0.3477; 0.6374 0.7278 0.2536; 0.1374 0.7283 0.2536"}}, "notes_on_the_results": {"doubts": ["The film with the dopants in the top layer is only metastable. Another, in which the bonds far from them change by 0.47 Å, lies 0.31 eV a cell lower in r²SCAN+rVV10. No barrier towards the lower film was calculated, so this one may only rest on a shoulder on the way there.", "The film with the dopants in the second layer is only metastable. Another, in which the bonds far from them change by 0.35 Å, lies 0.04 eV a cell lower in r²SCAN+rVV10. No barrier towards the lower film was calculated, so this one may only rest on a shoulder on the way there.", "The film with the dopants in the middle is only metastable. Another, in which the bonds far from them change by 0.52 Å, lies 0.85 eV a cell lower in r²SCAN+rVV10. No barrier towards the lower film was calculated, so this one may only rest on a shoulder on the way there.", "The undoped film may have such a lower form too, whether or not its own record has found one, so this doesn't show that the dopants cause it."]}, "run_times": ["a crystal's r²SCAN+rVV10 relaxation in VASP, with steps from PET-MAD, 3 runs (10 to 12 atoms): 246 to 542 s each on 16 vCPUs (AMD EPYC).", "a search of the faces with the learned potential PET-MAD, 2 runs (72 atoms): 333 to 535 s each on 16 vCPUs (AMD EPYC).", "a film's r²SCAN+rVV10 relaxation in VASP, with steps from PET-MAD, 21 runs (71 to 72 atoms): 980 to 2,364 s each on 16 vCPUs (AMD EPYC, Intel Xeon).", "a search of the dopants' sites with the learned potential PET-MAD, 12 runs (71 atoms): 413 to 726 s each on 32 vCPUs (AMD EPYC, Intel Xeon).", "a search of the dopants' sites with the learned potential PET-MAD, 5 runs (71 atoms): 116 to 193 s each on 8 vCPUs (AMD EPYC, Intel Xeon).", "a film's single points in VASP, in r²SCAN+rVV10, r²SCAN, PBEsol and the LDA, with Bader's charges by critic2, 4 runs (71 to 72 atoms): 1,318 to 1,819 s each on 16 vCPUs (AMD EPYC, Intel Xeon).", "a film's one-shot HSE06 single point in VASP, after one in r²SCAN+rVV10, 4 runs (71 to 72 atoms): 1,381 to 1,557 s each on 32 vCPUs (AMD EPYC).", "a crystal's single points in VASP, in r²SCAN+rVV10, r²SCAN, PBEsol and the LDA, with Bader's charges by critic2 (12 atoms): 261 s on 8 vCPUs (AMD EPYC).", "a crystal's one-shot HSE06 single point in VASP, after one in r²SCAN+rVV10, 3 runs (10 to 12 atoms): 135 to 313 s each on 8 vCPUs (AMD EPYC).", "a crystal's single points in VASP, in r²SCAN+rVV10, r²SCAN, PBEsol and the LDA, with Bader's charges by critic2, 2 runs (10 to 12 atoms): 176 to 196 s each on 16 vCPUs (AMD EPYC)."]}